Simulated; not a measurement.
{"formula": "Ca2CdUS6", "space_group": "R3", "property": "electric field gradients and quadrupole couplings", "method": {"name": "r²SCAN+rVV10", "program": "dft", "known_error": "In our tests on 74 crystals, 83 quadrupole couplings of various elements lay typically 10% from the measured ones, and within 25% four times in five, though small ones can be far off."}, "notes": ["The gradients are for atoms at rest. Vzz is the tensor's principal value of largest size. A coupling is the size of eQVzz/h, for the isotope's tabulated quadrupole moment Q (Stone, IAEA, INDC(NDS)-0833, 2021). A site's number counts its element's sites in the structure's order. The gradients are calculated with harder PAW data than usual, which can change the gradients at elements other than U by about a tenth.", "Spin–orbit coupling is left out, which can move the gradients at and beside U. In our tests it moved some heavy elements' by next to nothing, and Bi's in Bi₂Se₃ by over half.", "The remaining notes are on the crystal's structure and ground state.", "The gap in r²SCAN+rVV10 is typically 20 to 30% too narrow, by our tests.", "With spin–orbit coupling a gap in r²SCAN+rVV10 is usually too narrow, so it needn't be nearer the real one than the gap without."], "structure": {"cell": {"a": 6.858, "c": 17.942}, "sites": [["Ca", "3a", 0, 0, 0], ["Ca", "3a", 0, 0, 0.4895], ["Cd", "3a", 0, 0, 0.205], ["U", "3a", 0, 0, 0.6947], ["S", "9b", 0.0002, 0.385, 0.4385], ["S", "9b", 0.0532, 0.6923, 0.2731]], "relaxed_in": "r²SCAN+rVV10", "starting_structure": "a calculated one from the Alexandria database"}, "values": {"sites": {"Ca1": {"Vzz_1e21_V_per_m2": 0.99, "asymmetry": 0.0, "isotope": "43Ca", "quadrupole_coupling_size_MHz": 0.976, "highest_NQR_line_MHz": 0.209}, "Ca2": {"Vzz_1e21_V_per_m2": 0.99, "asymmetry": 0.0, "isotope": "43Ca", "quadrupole_coupling_size_MHz": 0.976, "highest_NQR_line_MHz": 0.209}, "Cd": {"Vzz_1e21_V_per_m2": 1.94, "asymmetry": 0.0}, "U": {"Vzz_1e21_V_per_m2": -5.76, "asymmetry": 0.0, "Vzz_axis": "along c"}, "S1": {"Vzz_1e21_V_per_m2": 2.99, "asymmetry": 0.04, "isotope": "33S", "quadrupole_coupling_size_MHz": 5.01, "highest_NQR_line_MHz": 2.51}, "S2": {"Vzz_1e21_V_per_m2": 3.76, "asymmetry": 0.22, "isotope": "33S", "quadrupole_coupling_size_MHz": 6.31, "highest_NQR_line_MHz": 3.18}}}, "ground_state": {"method": "r²SCAN+rVV10", "program": "dft", "energy_above_hull_meV_per_atom": 119, "magnetic_order": "none"}, "run_times": {"this_property": ["r²SCAN+rVV10 single point with electric field gradients (10 atoms, 196 k-points, 800 eV cutoff): 76 s on 4 vCPUs (AMD EPYC)."]}}